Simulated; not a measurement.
{"formula": "Ba4IrAg", "space_group": "C2/c", "property": "Bader charges", "method": {"name": "r²SCAN, with Bader's analysis of the density", "program": "our DFT code", "known_error": "In our tests on over 100 crystals, our DFT code's and VASP's mean charges of an element differed by 0.01 e in the median, and by about 0.3 e at most, in perchlorates, where our DFT code's match a calculation with all the electrons."}, "notes": ["Sites are numbered by element in the order of the structure's list, and are given only where an element's atoms differ by 0.05 e or more.", "A Bader charge is not an oxidation state: in a salt it's usually smaller, and in an alloy it also counts how the atoms share the space.", "Our own script averages the atoms' charges, and gives any maximum of the density on a bond between two like atoms of a non-metal or metalloid to those atoms.", "Electrons between the atoms, as in an electride, count as an atom's unless the density has a maximum there.", "The values leave out spin–orbit coupling."], "values": {"mean_charges_e": {"Ba": 0.91, "Ir": -2.11, "Ag": -1.55}, "charges_of_unlike_sites_e": {"Ba1": 0.82, "Ba2": 1.01}, "mean_basin_volumes_Å3": {"Ba": 39.2, "Ir": 47.1, "Ag": 53.8}}, "structure": {"cell": {"a": 10.238, "b": 16.432, "c": 7.79, "beta": 128.11}, "sites": [["Ba", "8f", 0.166, 0.2112, 0.174], ["Ba", "8f", 0.2359, 0.0354, 0.7287], ["Ir", "4e", 0, 0.0901, 0.25], ["Ag", "4e", 0, 0.6262, 0.25]], "relaxed_in": "r²SCAN", "starting_structure": "a calculated one from the Alexandria database"}, "ground_state": {"method": "r²SCAN", "program": "our DFT code", "energy_above_hull_meV_per_atom": 38, "magnetic_order": "none"}, "run_times": {"this_property": ["Our DFT code, r²SCAN single point with Bader charges (12 atoms, 168 k-points): 27 s on 16 vCPUs (AMD EPYC)."]}}